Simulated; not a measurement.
{"formula": "KZnSb", "space_group": "P-6m2", "property": "dielectric response", "method": {"name": "r²SCAN perturbation theory for the field, and r²SCAN+rVV10 finite displacements for the vibrations, at 0 K", "program": "dft", "known_error": "In our tests against measurements, in r²SCAN, electronic permittivities of main-group and closed-shell compounds were typically 4% too high (65 crystals), and static ones under 20 were 4% off (85, mostly measured at room temperature)."}, "notes": ["In our tests on crystals that have gaps under 1.5 eV and no Pb or Bi, the electronic permittivity was up to 40% off.", "The indices and the reflectance, at normal incidence, hold well below the gap and above the vibrations, and the polarisability is by Clausius and Mossotti's relation. A single permittivity is a mean over directions, and the single index and the reflectance follow from the mean electronic permittivity. The principal indices are listed lowest first, and the birefringence is their spread.", "Tensors have x along a and y in the plane of a and b, and a Born tensor is that of the atom at its site's listed position, with a row for each direction of the field.", "The listed frequencies are harmonic, at Γ and transverse, with each degenerate set given once. Stability away from Γ wasn't calculated.", "The static permittivity is for a cell that keeps its shape, so it leaves out any part from a piezoelectric strain.", "The values leave out spin–orbit coupling.", "The remaining notes are on the crystal's structure and ground state.", "A real form can lie above another if it is made at high pressure or temperature. DFT can also misrank two forms, as r²SCAN puts rutile above anatase, and hcp Co above bcc.", "Without spin–orbit coupling, a narrow gap in r²SCAN+rVV10 of a compound of Sb, Te, Hg or Tl can be too wide as well as too narrow.", "With spin–orbit coupling a gap in r²SCAN+rVV10 is usually too narrow, so it needn't be nearer the real one than the gap without."], "caution": "Some of these results are doubtful; see the notes after them.", "structure": {"cell": {"a": 4.493, "c": 5.282}, "sites": [["K", "1a", 0, 0, 0], ["Zn", "1d", "1/3", "2/3", 0.5], ["Sb", "1f", "2/3", "1/3", 0.5]], "relaxed_in": "r²SCAN+rVV10", "starting_structure": "a calculated one from the Materials Project"}, "values": {"static_permittivity": 12.2, "electronic_permittivity": 9.21, "ionic_permittivity": 3.01, "refractive_index": 3.04, "principal_refractive_indices": [2.049, 3.424, 3.424], "birefringence": 1.375, "reflectance_below_the_gap": 0.254, "electronic_polarisability_Å3_per_formula_unit": 16.1, "static_permittivity_tensor": [[15.2, 0, 0], [0, 15.2, 0], [0, 0, 6.3]], "electronic_permittivity_tensor": [[11.7, 0, 0], [0, 11.7, 0], [0, 0, 4.2]], "born_charges_e": [{"site": "K", "mean": 1.08, "tensor": [[0.94, 0, 0], [0, 0.94, 0], [0, 0, 1.35]]}, {"site": "Zn", "mean": 1.43, "tensor": [[2.25, 0, 0], [0, 2.25, 0], [0, 0, -0.21]]}, {"site": "Sb", "mean": -2.5, "tensor": [[-3.19, 0, 0], [0, -3.19, 0], [0, 0, -1.13]]}], "infrared_active_frequencies_cm-1": [75, 92, 124, 215], "permittivity_that_each_adds": [0.06, 1.09, 0.64, 1.22], "other_optical_frequencies_cm-1": [], "highest_polar_longitudinal_frequency_cm-1": 231}, "ground_state": {"method": "r²SCAN+rVV10", "program": "dft", "energy_above_hull_meV_per_atom": 13, "magnetic_order": "none"}, "notes_on_the_results": {"notes": ["The least direct gap is only 1.05 eV in r²SCAN+rVV10, whose gaps are usually too narrow, so the electronic permittivity and the figures that grow with it may be too large. In our tests r²SCAN's ε∞ was 7% above measurement in GaAs, but 29% in Cu₂O, whose band edge has d states.", "Of the 3.01 that the ions add to the mean permittivity, 1.22 comes from the vibration at 215 cm⁻¹ (kinetic energy 65% Zn and 35% Sb), 1.09 from that at 92 cm⁻¹ (83% K and 11% Sb) and 0.64 from that at 124 cm⁻¹ (83% K and 11% Sb). The polar vibrations' mean frequency, weighted by what each adds and taken over inverse squares, is 122 cm⁻¹.", "The lowest optical vibration's kinetic energy is 64% Zn and 36% Sb, and the highest one's 65% Zn and 35% Sb.", "The remaining notes are on the crystal's structure and ground state.", "The crystal lies 13 meV per atom above another structure of this formula, a measured one (COD 7221375) in space group P6_3/mmc."]}, "run_times": {"this_property": ["r²SCAN+rVV10 finite-difference Γ-point phonons with their ground state (3 atoms, 294 k-points): 59 s on 4 vCPUs (Intel Xeon).", "r²SCAN DFPT permittivity and Born charges with their ground state (3 atoms, 294 k-points, 968-point k-mesh for the density and further k-points of its own for the field's response): 1.8 min on 4 vCPUs (Intel Xeon).", "Together these used 11 vCPU-minutes."]}}